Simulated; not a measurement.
{"formula": "Ba2PtZn3", "space_group": "Fmmm", "property": "optical response and colour of a metal", "method": {"name": "r²SCAN", "program": "dft", "known_error": "In our tests on 21 metals, its reflectance near 633 nm missed the measured one by 4 percentage points in the median, but by 19 to 28 in copper, TiN and AuAl₂, and in an earlier test by 38 in VN."}, "notes": ["The spectrum is that of independent particles, without local fields or spin–orbit coupling. The free electrons' damping isn't calculated, but taken as 0.1 eV. The transitions between bands are smeared by 0.1 eV, and their lifetimes, which would smooth peaks and dips, are left out.", "A reflectance is a flat surface's at normal incidence, and the colour is that of its mirror reflection in daylight. They and ε are means over polarisations. The film is free-standing and has that mean ε, and the sunlight is AM1.5G. The sphere is far smaller than the wavelength, and a value for a range is a mean over photon energy.", "The lowest plasmon is taken as the first energy at which ε₁ rises through zero with an ε₂ under 2, or under 5 if that zero is sharp. The strongest peak of energy loss can lie far higher. Over 8 eV ε₁ often grazes zero, so the plasmon can be many eV wide, and another zero could have counted. Its energy hasn't been tested against measurement."], "structure": {"cell": {"a": 9.132, "b": 9.164, "c": 15.494}, "sites": [["Ba", "8f", 0.25, 0.25, 0.25], ["Ba", "8g", 0.2433, 0, 0], ["Pt", "8i", 0, 0, 0.1641], ["Zn", "8i", 0, 0, 0.3292], ["Zn", "16m", 0, 0.2469, 0.0854]], "relaxed_in": "r²SCAN", "starting_structure": "a calculated one from the Alexandria database"}, "values": {"unscreened_plasma_energy_of_free_electrons_eV": 3.99, "least_unscreened_plasma_energy_over_polarisations_eV": 3.35, "polarisation_of_plasmon_and_onset": "along b", "lowest_plasmon_eV": 8.81, "interband_onset_eV": null, "reflectance_percent": {"450 nm": 41, "550 nm": 59, "633 nm": 63, "650 nm": 64}, "permittivity_at_633_nm": {"ε1": -9.5, "ε2": 10}, "interband_ε2": {"0.5 eV": 50, "0.75 eV": 36, "1 eV": 29, "1.25 eV": 25, "1.5 eV": 19, "2 eV": 9.3, "3 eV": 6.4, "5 eV": 3.1}, "plasmonic_quality_−ε1/ε2_at_633_nm": 0.95, "colour_CIELAB": {"L*": 81, "a*": -2, "b*": 17, "C*": 17}, "sunlight_absorbed_by_an_opaque_piece_percent": 37, "daylight_through_a_10_nm_film_percent": 46, "width_of_hyperbolic_range_eV": 0.0, "absorption_of_a_small_sphere_in_water_um2_per_um3": {"400 to 700 nm": 31, "700 to 1350 nm": 6.9}, "mean_interband_ε2_from_800_to_2500_nm": 30}, "ground_state": {"method": "r²SCAN", "program": "dft", "energy_above_hull_meV_per_atom": 46, "magnetic_order": "none"}, "notes_on_the_results": {"notes": ["The free electrons' plasma energy is 3.99 eV (3.4 along a, 4.3 along b and 4.2 along c). The plasmon is given for light polarised along b, where the crystal conducts best. That polarisation's ε₁ first rises through zero at 7.21 eV, but with an ε₂ of 2.1 that is too damped to count as a plasmon. With such a loss a zero counts only if its width is under a fifth of its energy, and this one's width is more than that energy. The lowest zero that is sharp, or has little loss, is the plasmon at 8.81 eV.", "Up to 8 eV, the mean ε₂ of the transitions between bands has local peaks of 6.4 at 3.0 eV and 4.1 at 5.8 eV. For light polarised along b, the ε₂ of the transitions between bands is already over 1 at 0.3 eV, the lowest energy that is looked at, so no onset is given. A clear window, in which it stays under 1 just above the plasmon, is looked for only where the plasmon lies under 5 eV.", "At 633 nm, by axis, ε is −2.1 + 7.2i along a, −13 + 9.7i along b and −13 + 13i along c. Depending on the polarisation, it reflects 44% along a, 75% along b and 71% along c, a contrast of 30 points by the unrounded values.", "The absorption of a small sphere of it in water has no strong, clear peak between 0.5 and 5 eV, but rises to 115 μm² per μm³ by 5 eV. The sphere's plasmon needs ε₁ near −3.5 and a small ε₂.", "From 2.34 eV to 3.93 eV, ε₁ is negative for one polarisation and positive for another, and that is the widest of several such stretches. But to count as hyperbolic it has to be larger in size than ε₂ in both, and no such range is 0.05 eV wide. Within that stretch it comes nearest at 3.68 eV, where ε is 2.4 + 5.8i along a, −1.4 + 6.4i along b and −4.1 + 6.4i along c."]}, "run_times": {"this_property": ["r²SCAN single point with independent-particle optics (12 atoms, 180 k-points, 195 bands, k·p interpolation between the k-points): 3.3 min on 4 vCPUs (AMD EPYC)."]}}